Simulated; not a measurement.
{"kind": "the pinning of a ferroelectric domain wall by a point defect", "material": "Hf₀.₅Zr₀.₅O₂ (ordered, in planes that alternate along a)", "phase": "the polar orthorhombic phase (Pca2₁), with its long axis a, its polar and spacer layers of oxygen stacked along b, and its polar axis c. Its non-polar parent is taken as the cubic fluorite", "condition": "on its own relaxed lattice", "wall": "head-to-tail 90° wall on (011), a twin that exchanges b and c, by the operation (a,c,b)", "domains": "B is A under the operation (a,c,b) about a cation's site of the cubic fluorite. The tetragonal pattern is the oxygen columns' alternating shift along a.", "route": "As the wall moves, each oxygen stays within its own tetrahedron of cations.", "defect": "Al in place of Hf, with a charge of −1", "site": "at (0, 0, 0) of the non-polar parent's cell", "method": "Plane-wave PAW DFT at 0 K, with no applied field and no zero-point energy, in our DFT code, whose builds are named with the runs below. The main method is r²SCAN+rVV10, on whose forces the structures were relaxed. The periodic cell has 264 sites and two walls, and is 39 Å long. Its vectors are held at the clean cell's, midway through a step. The defect repeats every 8.9 Å along the wall, one to 75 Å², and every energy is for that area. A uniform background balances its charge, with no correction. Its images make a charged sheet, whose field can attract a wall that is more polarisable than a domain. One wall was put at 4 places, 3.6 Å apart. At each, the defect began on its own site, wherever the switching had carried that, and its diffusion wasn't searched. Deep in a domain the defect lies 12.2 Å or more from either wall. Each time DFT relaxed it, the learned potential PET-MAD then relaxed 11 shaken copies, and DFT tried the lowest other forms that it found, and those from the wall's other places, if any. PET-MAD also relaxed up to 10 starts each time with one nearby oxygen moved by about 1 Å. DFT tried up to three low forms from those, and any like forms from the other places, short of a hop, which lowered none of the structures. A wall's stated distance leaves out any slide or lean of under a fifth of a step. At its lowest place, the host's moves and any empty site count from a clean cell whose wall lies only about there, which can shift them by 0.1 Å or more. A climbing elastic band joins each place to the next. It began on the clean wall's path, and on another too where PET-MAD found a lower one from other orders of the moving rows. The values in r²SCAN, PBEsol, LDA and HSE06 are single points on the main method's structures, stretched to each one's own lattice, which tend to agree better than separate relaxations would. Our DFT code's energies are on a shifted 2×2×1 k-mesh, at a cutoff of 540 eV (510 in HSE06). Its search for lower electronic states was on for each of those points, which were closed shells, without spin.", "numerical_checks": "For 55 cases in AlN, GaN and ZnO, a cell of 1.5 or 2 times the area, with longer columns, changed 54 bindings by 0.012 eV on average (7% of their mean size, and 0.15 eV at most, though some under 0.04 eV rose by half or more), and one by 0.22 eV, or 46% (GaN's N vacancy with a charge of +3, which took another form in the wider cell). But the barrier through the defect, less the clean wall's, fell in 46 of the 47 that have one, on average by about 100% of its mean size, and in nine enough to change its sign. For three defects in PbTiO₃, at 2.25 times the area, those two changes were 27% and 87%. For six at HfO₂'s Pbca wall, at twice the area, they were 7% and 104%, and for a charged vacancy the second changed sign. At another of HfO₂'s (010) walls three bindings fell by 8 to 38%, most for a charged vacancy that had held the wall partway through a step. So barriers, and such bindings, hold only for the cell that is named. Other walls of fluorites, and the niobates, hadn't been compared so. In 16 cases VASP's bindings on the same structures differed by 4% on average. Three times as many shaken copies changed none of 15 defects in AlN, HfO₂ and PbTiO₃ by over 1 meV, but shakes can miss a lower form altogether. Only fluorites can have had such starts, and the method says if they did. ", "series": ["The head-to-tail 90° wall on (011), a twin that exchanges b and c, by the operation (a,c,b), moving so that each oxygen stays within its own tetrahedron of cations, in Hf₀.₅Zr₀.₅O₂ (ordered, in planes that alternate along a), on its own relaxed lattice, with a defect at (0, 0, 0) of the non-polar parent's cell, in a supercell of 264 sites, changing the defect", "The head-to-tail 90° wall on (011), a twin that exchanges b and c, by the operation (a,c,b), moving so that each oxygen stays within its own tetrahedron of cations, with Al in place of a cation, with a charge of −1, at (0, 0, 0) of the non-polar parent's cell, in a supercell of 264 sites, changing the crystal"], "lab_check": "No measured wall energy, barrier or binding energy was found for HfO₂ or ZrO₂, so these values are unchecked. Of the first twelve 180° walls calculated in Hf₀.₅Zr₀.₅O₂, the main method's lowest is the one that is locally Pbca, which is the one that has been imaged (PMC8814215). That is a weak test, since earlier calculations agree. A preprint's line scans find more La at two of HfO₂'s walls than in the domains (arXiv:2603.15041), and our mark, set beforehand, was that La paired with a vacancy binds by over 0.05 eV at more than half of the walls. It does so at four of the six that were calculated, one of them by only 0.07 eV, and the other two give no binding, since the vacancy hops. That too is weak, as it tests only a sign, and our rule for telling a hop was settled after those runs.", "doubts": ["Some of these results are doubtful; see the notes after them."], "frame": "The wall lies in the xy plane, with the domain A above it and B below, and a step moves it upwards, so that B grows. From the non-polar parent, A's cations are shifted against its anions towards +x, and B's towards −x, and at a 90° wall both towards +z as well. A row is a line of atoms along x.", "meanings": "The binding energy is how far the lowest of the wall's places lies below the defect deep in the domain that it prefers. It's about zero or negative for a defect that repels the wall. The highest climb is the largest rise from any place to a later one as the wall passes, where steps beyond those calculated are taken to have the clean barrier.", "binding_energy_eV": {"r²SCAN+rVV10": 0.289, "r²SCAN": 0.258, "PBEsol": 0.251, "LDA": 0.277, "HSE06": 0.239}, "energy_deep_in_B_less_that_deep_in_A_eV": {"r²SCAN+rVV10": 0.0, "r²SCAN": 0.001, "PBEsol": 0.0, "LDA": 0.0, "HSE06": 0.001}, "clean_wall's_barrier_eV": {"r²SCAN+rVV10": 0.067, "r²SCAN": 0.054, "PBEsol": 0.068, "LDA": 0.088, "HSE06": 0.041}, "highest_climb_to_pass_the_defect_upwards_and_downwards_eV": {"r²SCAN+rVV10": [0.355, 0.412], "r²SCAN": [0.313, 0.359], "PBEsol": [0.319, 0.37], "LDA": [0.365, 0.428], "HSE06": [0.281, 0.324]}, "agreement": "The methods agree on the sign of the defect's binding energy to the wall, and span 17% of the largest value. The methods agree on the sign of the highest climb to pass the defect, in the harder direction, less the clean wall's barrier, and span 18% of the largest value.", "as_the_wall_passes": {"states": ["defect deep in A", "wall 5.7 Å below the defect", "top of band 1", "wall 2.1 Å above the defect", "defect deep in B"], "energies_eV": {"r²SCAN+rVV10": [0.0, 0.076, 0.123, -0.289, 0.0], "r²SCAN": [0.0, 0.064, 0.101, -0.258, 0.001], "PBEsol": [0.0, 0.062, 0.12, -0.251, 0.0], "LDA": [0.0, 0.073, 0.152, -0.277, 0.0], "HSE06": [0.0, 0.062, 0.085, -0.239, 0.001]}}, "in_r²SCAN+rVV10": {"clean_wall_energy_mJ_per_m2": 290, "single_domain": {"lattice_Å": {"a": 5.251, "b": 5.039, "c": 5.063}, "change_of_polarisation_as_the_wall_passes_by_Berry_phases_µC_per_cm2": 76.5}, "deep_in_A": {"Al in place of Hf": {"distances_to_the_nearest_counter_ions_Å": [1.91, 1.92, 1.96, 2.01, 2.04, 2.08, 2.85, 3.26], "Bader_charge": 2.6}, "furthest_move_of_a_host_atom": "O, by 0.34 Å"}, "deep_in_B": {"Al in place of Hf": {"distances_to_the_nearest_counter_ions_Å": [1.91, 1.92, 1.96, 2.01, 2.04, 2.08, 2.85, 3.26], "Bader_charge": 2.6}, "furthest_move_of_a_host_atom": "O, by 0.34 Å"}, "at_the_lowest_of_the_wall's_places": {"Al in place of Hf": {"distances_to_the_nearest_counter_ions_Å": [1.92, 1.94, 1.95, 1.97, 2.0, 2.03, 3.0, 3.26], "Bader_charge": 2.6}, "furthest_move_of_a_host_atom": "O, by 0.36 Å"}}, "from_the_last_filled_level_to_the_first_empty_one_on_the_k-mesh_deep_in_A_deep_in_B_and_at_the_lowest_place_eV": {"about": "The charged sheet bends the bands across this cell, which can narrow these by 1 eV or more, and in a squat cell its images can widen them. So they're neither the crystal's gap nor a lone defect's level.", "r²SCAN+rVV10": [4.35, 4.35, 4.3], "HSE06": [5.45, 5.44, 5.39], "with_the_walls_and_no_defect": {"r²SCAN+rVV10": 4.63, "HSE06": 5.75}}, "structure_in_r²SCAN+rVV10": {"about": "The atoms within 3.9 Å of the defect at the lowest of the wall's places, in Å from it.", "atoms": ["Al 0.000 0.000 0.000", "O -1.575 -1.066 -0.253", "O 0.466 0.423 -1.830", "O -1.238 1.509 -0.048", "O 0.004 0.559 1.892", "O 1.406 -1.425 -0.048", "O 1.692 1.111 0.145", "O 0.164 -2.106 2.125", "Zr 1.759 2.202 -1.609", "O 0.043 -2.233 -2.374", "Hf 3.253 -0.497 0.086", "Zr -1.694 2.233 1.891", "Zr 1.870 2.107 1.938", "Hf -0.150 -0.448 -3.505", "Zr -1.949 2.464 -1.671", "Hf 0.186 -0.572 3.602", "Hf -3.645 -0.490 0.097", "Zr -1.868 -2.762 -1.649", "O 0.122 3.251 1.857", "O 0.021 3.068 -2.258", "Zr 1.707 -3.045 -1.548"]}, "notes_on_the_results": {"doubts": ["The potential steps by 0.17 V at the wall, and the periodic cell distorts that, which can move this charged defect's energies by about 0.08 eV.", "At 2 of its places the flat wall was no minimum, and all or part of it moved with no barrier."]}, "run_times": ["r²SCAN+rVV10 relaxation of the unit cell in our DFT code, with starts or steps proposed by the learned potential PET-MAD, and its Berry phases (12 atoms): 67 s on 8 vCPUs (AMD EPYC).", "r²SCAN+rVV10 relaxations and elastic bands of a clean wall in our DFT code, with starts or steps proposed by the learned potential PET-MAD and a rough term for long-range fields (132 atoms): 2,234 s on 16 vCPUs (AMD EPYC).", "r²SCAN+rVV10 single points in our DFT code, with a search for lower electronic states, 3 runs (132 to 264 atoms): 2,261 to 3,796 s each on 16 vCPUs (Intel Xeon).", "r²SCAN+rVV10 relaxations and elastic bands of the clean wall in the defect's cell, in our DFT code, with starts or steps proposed by the learned potential PET-MAD (264 atoms): 5,645 s on 32 vCPUs (Intel Xeon).", "r²SCAN+rVV10 relaxations of the defect with the wall at one place, in our DFT code, with starts or steps proposed by the learned potential PET-MAD, 6 runs (264 atoms): 382 to 1,345 s each on 16 vCPUs (AMD EPYC, Intel Xeon).", "r²SCAN+rVV10 relaxations in our DFT code, where the defect's forms at the wall's places differed, from each other's (264 atoms): 6,918 s on 16 vCPUs (Intel Xeon).", "a search by the learned potential PET-MAD for forms of the defect with one anion moved far, and r²SCAN+rVV10 relaxations in our DFT code of any low ones, 6 runs: 132 to 171 s each on 16 vCPUs (AMD EPYC, Intel Xeon).", "r²SCAN+rVV10 elastic bands of one step of the wall, in our DFT code, with starts or steps proposed by the learned potential PET-MAD (264 atoms): 5,108 s on 16 vCPUs (Intel Xeon).", "r²SCAN relaxation of the unit cell in our DFT code, with starts or steps proposed by the learned potential PET-MAD, and its Berry phases (12 atoms): 382 s on 8 vCPUs (Intel Xeon).", "r²SCAN single points in our DFT code, with a search for lower electronic states, 2 runs (264 atoms): 1,920 to 2,171 s each on 16 vCPUs (AMD EPYC).", "PBEsol relaxation of the unit cell in our DFT code, with starts or steps proposed by the learned potential PET-MAD, and its Berry phases (12 atoms): 91 s on 8 vCPUs (AMD EPYC).", "PBEsol single points in our DFT code, with a search for lower electronic states, 2 runs (264 atoms): 416 to 568 s each on 16 vCPUs (AMD EPYC).", "LDA relaxation of the unit cell in our DFT code, with starts or steps proposed by the learned potential PET-MAD, and its Berry phases (12 atoms): 161 s on 8 vCPUs (Intel Xeon).", "LDA single points in our DFT code, with a search for lower electronic states, 2 runs (264 atoms): 479 to 632 s each on 16 vCPUs (AMD EPYC).", "HSE06 relaxation of the unit cell in our DFT code, with starts or steps proposed by the learned potential PET-MAD (12 atoms): 289 s on 8 vCPUs (Intel Xeon).", "HSE06 single points in our DFT code, with a search for lower electronic states, 2 runs (264 atoms): 7,056 to 8,632 s each on 32 vCPUs (AMD EPYC, Intel Xeon)."]}